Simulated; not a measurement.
{"formula": "Fr6BaCl8", "space_group": "Fm-3m", "property": "band gap", "method": {"name": "HSE06, without phonons or spin–orbit coupling, but for the values that name the coupling", "program": "dft"}, "notes": ["The change that spin–orbit coupling makes to the gap is from HSE06 made self-consistent with it.", "The remaining notes are on the crystal's structure and ground state.", "Nearly all the compounds of Fr from which the hull is built are copies of like elements' compounds, so a missing competing phase is likelier than usual."], "values": {"band_gap_eV": 5.71, "gap_type": "direct", "valence_top_at": "Γ", "conduction_bottom_at": "Γ", "least_direct_gap_eV": 5.71, "band_gap_with_spin_orbit_eV": 5.53, "least_direct_gap_with_spin_orbit_eV": 5.53}, "structure": {"cell": {"a": 14.084}, "sites": [["Fr", "24d", 0, 0.25, 0.25], ["Ba", "4a", 0, 0, 0], ["Cl", "8c", 0.25, 0.25, 0.25], ["Cl", "24e", 0.2172, 0, 0]], "relaxed_in": "r²SCAN+rVV10", "starting_structure": "a guess, made by putting other elements into another crystal's structure, with its cell estimated from like compounds, by learned potentials and a fit to DFT's volumes"}, "ground_state": {"method": "r²SCAN+rVV10", "program": "dft", "energy_above_hull_meV_per_atom": 69, "band_gap_eV": 4.96, "band_gap_with_spin_orbit_eV": 4.79, "magnetic_order": "none"}, "notes_on_the_results": {"on_the_method": {"known_error": "In our tests on ten ionic halides to which it gave 4 to 6 eV, HSE06 was 1.1 to 2.6 eV narrower than the measured band gap."}}, "run_times": {"this_property": ["HSE06 single point with band energies (15 atoms, 2×2×2 k-mesh, bands at 1 k-point): 14 s on 32 vCPUs (Intel Xeon).", "HSE06 single point (15 atoms, 2×2×2 k-mesh): 9 s on 16 vCPUs (Intel Xeon).", "HSE06+SOC single point (15 atoms, 2×2×2 k-mesh): 41 min on 32 vCPUs (Intel Xeon).", "Together these used 22 vCPU-hours."]}}